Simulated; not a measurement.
{"material": "amorphous B₆₂La₂₄Si₇Ti₇ oxide", "nominal_atomic_percent": {"B": 24.12, "La": 9.34, "O": 61.09, "Si": 2.72, "Ti": 2.72}, "how_its_cells_were_made": "The learned potential PET-MAD-S 1.6 cooled 6 melts of about 102 atoms (starting temperature 3100 to 3700 K) at 84 to 100 K/ps, with its pressure corrected to DFT's, to 45% of their starting temperature, and then to 300 K in a few ps. VASP, in r²SCAN+rVV10 without spin, then relaxed each glass's atoms and volume at 0 K. Springs kept the hot anions from pairing. So fast a quench leaves more disorder than a real glass has, and the composition may really crystallise or unmix.", "caution": "Some of these results are doubtful; see the notes after them.", "cell": "Number 6 of 6. One cell's values scatter about the glass's.", "atoms_in_the_cell": {"B": 24, "La": 10, "O": 61, "Si": 2, "Ti": 3}, "structure": {"method": "A learned potential's quench, last relaxed in r²SCAN+rVV10 by our DFT code.", "cubic_cell_side_angstrom": 10.82, "positions_angstrom": {"B": [[2.34, 8.26, 1.89], [3.27, 6.3, 6.43], [10.57, 10.13, 10.55], [4.77, 9.95, 9.3], [8.82, 10.34, 4.09], [0.16, 6.11, 7.34], [7.58, 4.58, 9.89], [9.54, 5.84, 9.42], [2.02, 2.78, 10.03], [7.02, 10.56, 10.65], [3.66, 6.72, 0.63], [5.05, 6.34, 4.81], [9.01, 5.8, 4.24], [8.22, 2.1, 10.2], [0.08, 5.41, 0.47], [1.66, 4.19, 6.61], [9.35, 1.98, 7.8], [7.39, 2.78, 6.73], [0.6, 10.18, 4.5], [5.39, 1.54, 2.41], [2.53, 5.14, 0.11], [0.65, 3.75, 2.35], [10.77, 0.06, 8.3], [7.27, 8.81, 7.35]], "La": [[5.14, 2.26, 9.46], [5.95, 8.95, 2.17], [3.81, 3.78, 2.54], [2.49, 0.91, 6.81], [5.22, 6.68, 8.62], [0.88, 6.41, 4.22], [1.75, 8.0, 9.14], [9.48, 8.42, 1.87], [6.11, 0.67, 5.26], [10.23, 2.48, 4.75]], "O": [[9.53, 6.92, 3.62], [7.9, 9.55, 3.49], [0.94, 0.6, 4.88], [7.22, 1.0, 10.13], [7.46, 7.1, 1.61], [10.37, 6.48, 8.57], [7.16, 9.77, 6.56], [0.33, 7.04, 6.44], [1.1, 10.19, 8.08], [8.79, 2.75, 6.76], [5.53, 0.26, 2.83], [2.86, 7.1, 5.33], [1.11, 7.87, 2.27], [0.01, 8.83, 10.63], [3.28, 8.89, 2.71], [5.05, 6.94, 0.91], [5.63, 2.48, 3.44], [4.81, 1.99, 1.26], [8.55, 0.67, 4.74], [9.92, 4.91, 4.77], [10.81, 0.15, 0.82], [3.01, 6.74, 7.7], [10.18, 9.88, 3.9], [2.66, 2.3, 8.97], [9.02, 2.21, 9.04], [6.72, 5.57, 10.36], [5.11, 7.51, 4.15], [10.33, 1.06, 7.41], [4.96, 5.02, 4.35], [6.75, 3.5, 5.71], [1.2, 5.57, 10.55], [7.3, 3.32, 10.24], [9.03, 2.11, 0.55], [1.43, 2.95, 6.2], [7.79, 9.87, 0.67], [7.28, 7.84, 8.15], [10.03, 10.71, 9.42], [0.29, 2.42, 2.13], [2.86, 4.85, 6.21], [2.7, 3.7, 0.08], [2.86, 7.94, 0.62], [4.5, 0.23, 8.55], [0.74, 2.39, 10.39], [5.74, 9.97, 10.36], [8.55, 5.0, 9.01], [0.71, 4.84, 7.36], [5.12, 4.25, 8.0], [1.5, 4.0, 3.35], [2.99, 5.68, 1.46], [6.67, 1.93, 7.45], [7.66, 5.63, 4.27], [4.13, 8.76, 9.09], [8.38, 3.16, 3.32], [6.14, 4.7, 1.97], [4.04, 10.14, 5.43], [9.72, 5.95, 10.81], [1.48, 9.14, 4.69], [4.86, 6.26, 6.23], [4.26, 2.35, 6.01], [0.03, 4.76, 1.66], [3.48, 5.98, 10.18]], "Si": [[6.42, 6.02, 1.11], [10.58, 1.78, 0.71]], "Ti": [[6.98, 4.03, 3.67], [4.86, 4.0, 6.24], [3.31, 8.76, 4.59]]}}, "density": {"method": "The volume that VASP's r²SCAN+rVV10 gave after the learned potential's quench.", "known_error": "It was 4% from the measured density (root mean square) in 45 oxide glasses and dense films.", "g_per_cm3": 3.7}, "thermal_conductivity": {"method": "Calculated by the harmonic theory of Allen and Feldman, in r²SCAN+rVV10 without spin, by our plane-wave PAW DFT code. That relaxed the cell's atoms again at its volume, to 0.003 eV/Å, and found its force constants by perturbation theory, at 500 eV and Γ. They were interpolated to 4×4×4 wavevectors, with the long-ranged forces of the Born charges. A mode's diffusivity sums its couplings to the others by the heat flux, and we gave that sum's delta function a Gaussian's standard deviation of 1.5 meV, which is four spacings of the lower half of the modes. The modes have Bose–Einstein statistics, and the structure is frozen at every temperature. Anharmonicity, the long free paths of sound waves, any electrons' heat and a film's interfaces are left out.", "known_error": "It usually reads low, and it failed its check on films. For about 55 bulk oxide glasses at room temperature, it gave a median 0.8 of the measured value, and 0.65 to 1.1 for eight in ten. About a quarter of those were measured as diffusivities, which we multiplied by our own heat capacities. For 19 oxide and nitride films the median was 0.8 too, but that range was 0.5 to 1.6, and it predicted the changes between one laboratory's films no better than assuming none. In–Zn and In–Ga–Zn oxides read 0.45 to 0.75, and no oxide of Hf or Zr could be checked. Other temperatures are nearly unchecked, and the cold values can be much lower still, as Si₃N₄'s was at 100 K.", "at_300_k_w_per_m_k": 0.545, "along_x_y_and_z_at_300_k_w_per_m_k": [0.623, 0.558, 0.454], "by_temperature_w_per_m_k": {"100 K": 0.314, "150 K": 0.406, "200 K": 0.467, "250 K": 0.511, "300 K": 0.545, "400 K": 0.595, "500 K": 0.63, "600 K": 0.655}}, "dielectric_response": {"method": "Perturbation theory in r²SCAN+rVV10 by our DFT code, on a shifted 2×2×2 mesh, with the ions' part from the harmonic modes at Γ. One soft mode can dominate that part in a cell.", "known_error": "These weren't themselves checked against measurements. In 356 oxide cells both constants were a median 2% above those of a method in VASP, whose static constant erred by about 25% against measured oxides. That one was 1.6 to 1.8 times too high for five of nine films with much La or Zr, and only 0.4 to 0.6 of the four highest measured constants, those of Nb₂O₅, SrTa₂O₆, LaLuO₃ and a bismuth borate.", "electronic_dielectric_constant": 3.03, "static_dielectric_constant": 9.33, "mean_born_charges_e": {"B": 2.29, "La": 4.11, "O": -1.88, "Si": 3.42, "Ti": 3.94}}, "notes_on_the_results": {"caution": ["In this cell, as last relaxed in r²SCAN+rVV10 by our DFT code, boron has only two neighbours within 2 Å at 1 of 24 sites. The learned potential's fast quench often leaves such atoms, which a real glass needn't have. In r²SCAN+rVV10, cells with them typically have a harmonic mode at 1,800 to 2,100 cm⁻¹, which cells without them lack."]}, "run_times": ["r²SCAN+rVV10 relaxation, perturbation theory with a field and Allen–Feldman sums in our DFT code (100 atoms): 466 s on 16 vCPUs (AMD EPYC)."]}